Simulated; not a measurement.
{"formula": "Ag2CdGeSe4", "space_group": "I-42m", "property": "Seebeck coefficient against doping and temperature", "of": {"carriers": "holes"}, "method": {"name": "Boltzmann equation at a constant relaxation time, on HSE06's bands with spin–orbit coupling, as our own script fitted them to its levels and r²SCAN's", "program": "The DFT code and BoltzTraP2 26.3.1", "known_error": "In our tests on 16 doped crystals with gaps under 1 eV in r²SCAN, it missed 66 measured coefficients by 20 μV/K in the median, and nine in ten by under 70."}, "notes": ["BoltzTraP2 interpolated the bands from 119 k-points that symmetry leaves distinct, and misses further points near the edges by about 1 meV.", "Each mass is that of one parabolic band with as many holes and the same conductivity or Seebeck coefficient. Those are of the holes alone, and count the undoped crystal's own among them.", "The values without an axis are for grains of all orientations side by side.", "While one sign of carrier conducts, the coefficient depends on how the relaxation time changes with energy, and not on its length. The second set of values has scattering in proportion to the density of states, which in doped crystals missed measurements by more, nearly always falling short, and sometimes had the wrong sign.", "Doping only moves the Fermi level in the static crystal's bands, which is crude at 10²¹ per cm³. Phonon drag and polarons are left out, and whether the crystal can be so doped or so heated isn't calculated.", "The remaining notes are on the crystal's structure and ground state.", "r²SCAN+rVV10 puts Cu's and Ag's filled d levels too high, so such a compound's gap is typically 0.6 to 1.1 eV too narrow, and can close."], "caution": "Some of these results are doubtful; see the notes after them.", "values": {"net_doping_per_cm3": [1e+18, 1e+19, 1e+20, 1e+21], "seebeck_coefficient_microvolt_per_K": {"300 K": [440, 264, 137, 70], "600 K": [615, 420, 245, 120], "900 K": [528, 505, 317, 155]}, "seebeck_coefficient_with_scattering_by_density_of_states_microvolt_per_K": {"300 K": [298, 123, 55, 6], "600 K": [452, 264, 114, 31], "900 K": [-391, 308, 179, 61]}, "seebeck_coefficient_by_axis_microvolt_per_K": {"a": {"300 K": [426, 253, 139, 75], "600 K": [617, 423, 252, 125], "900 K": [537, 511, 324, 159]}, "c": {"300 K": [474, 288, 133, 57], "600 K": [609, 413, 231, 106], "900 K": [505, 491, 302, 145]}}, "conductivity_over_relaxation_time_1e18_per_ohm_m_s": {"300 K": [0.045, 0.41, 3.5, 30], "600 K": [0.034, 0.34, 3.2, 28], "900 K": [0.035, 0.29, 2.9, 25]}, "conductivity_over_relaxation_time_by_axis_1e18_per_ohm_m_s": {"a": {"300 K": [0.048, 0.43, 3.4, 32], "600 K": [0.036, 0.35, 3.3, 30], "900 K": [0.036, 0.31, 3.0, 27]}, "c": {"300 K": [0.038, 0.38, 3.6, 24], "600 K": [0.032, 0.32, 3.1, 22], "900 K": [0.031, 0.26, 2.5, 20]}}, "undoped_seebeck_coefficient_microvolt_per_K": {"600 K": -514, "900 K": -340}, "undoped_seebeck_coefficient_with_scattering_by_density_of_states_microvolt_per_K": {"600 K": -687, "900 K": -448}, "undoped_seebeck_coefficient_by_axis_microvolt_per_K": {"a": {"600 K": -513, "900 K": -334}, "c": {"600 K": -516, "900 K": -353}}, "undoped_conductivity_over_relaxation_time_1e18_per_ohm_m_s": {"600 K": 0.0011, "900 K": 0.034}, "undoped_conductivity_over_relaxation_time_by_axis_1e18_per_ohm_m_s": {"a": {"600 K": 0.0012, "900 K": 0.035}, "c": {"600 K": 0.0011, "900 K": 0.032}}, "undoped_carriers_of_each_sign_per_cm3": {"600 K": 4500000000000000.0, "900 K": 1.5e+17}, "fermi_level_below_the_valence_band_top_eV": {"300 K": [-0.06, 0.01, 0.1, 0.27], "600 K": [-0.2, -0.08, 0.05, 0.24], "900 K": [-0.38, -0.21, -0.02, 0.21]}, "conductivity_mass_in_electron_masses": {"300 K": [0.63, 0.68, 0.81, 0.95], "600 K": [0.82, 0.83, 0.87, 1.0], "900 K": [0.95, 0.96, 0.98, 1.1]}, "seebeck_mass_in_electron_masses": {"300 K": [0.66, 0.76, 1.2, 2.4], "600 K": [1.3, 1.3, 1.5, 2.2], "900 K": [1.7, 1.7, 1.8, 2.1]}, "highest_power_factor_over_relaxation_time_1e10_W_per_m_K2_s": {"300 K": 14, "600 K": 40, "900 K": 60}, "doping_at_that_power_factor_per_cm3": {"300 K": 1e+21, "600 K": 1e+21, "900 K": 1e+21}, "seebeck_coefficient_at_that_power_factor_microvolt_per_K": {"300 K": 70, "600 K": 120, "900 K": 155}, "with_a_coefficient_of_at_least_100_microvolt_per_K": {"highest_power_factor_over_relaxation_time_1e10_W_per_m_K2_s": {"300 K": 8.1}, "doping_at_that_power_factor_per_cm3": {"300 K": 2e+20}, "seebeck_coefficient_at_that_power_factor_microvolt_per_K": {"300 K": 101}}, "gap_of_these_bands_eV": 0.81}, "structure": {"cell": {"a": 5.856, "c": 12.126}, "sites": [["Ag", "4d", 0, 0.5, 0.25], ["Cd", "2a", 0, 0, 0], ["Ge", "2b", 0, 0, 0.5], ["Se", "8i", 0.2286, 0.2286, 0.3812]], "relaxed_in": "r²SCAN+rVV10", "starting_structure": "a calculated one, made by putting other elements into a structure from the Materials Project or the Crystallography Open Database and relaxing it with the learned potential PET-OMat"}, "ground_state": {"method": "r²SCAN+rVV10", "program": "dft", "energy_above_hull_meV_per_atom": 21, "magnetic_order": "none"}, "notes_on_the_results": {"notes": ["The bands are r²SCAN's, corrected by a fit to HSE06's own levels at 35 k-points. Near the edges the fit misses a point that is left out of it by about 4 meV, on average.", "The bands have a gap of 0.81 eV, against a gap of 0.25 eV in r²SCAN with spin–orbit coupling. HSE06 was made self-consistent on a thin k-mesh, which can widen a narrow gap by about 0.05 eV.", "Within 0.3 eV of their top, the valence bands have maxima at Γ (one valley), at Γ (one valley, 0.11 eV lower) and at the zone-boundary point k = (0.5, 0.5, 0) (one valley, 0.24 eV lower). Here k is in the reciprocal axes of the conventional cell. Valleys with a barrier of under 15 meV between them count as one.", "The undoped crystal's own electrons and holes change the coefficient by 10 μV/K or more up to 10¹⁸ per cm³ at 900 K, and the second set's often at heavier doping and lower temperature too. Those values hang on the gap, and on giving electrons and holes the same relaxation time.", "The undoped values hang on the gap, and the coefficient above all on the assumption that electrons and holes have the same relaxation time. At 600 K they hold only for a perfect crystal, since a real one's defects can outnumber so few carriers. At 300 K the gap is too wide for the sums to give them.", "The highest power factor is sought among the dopings of 10¹⁷ to 10²¹ per cm³ that give the coefficient the carriers' own sign, and leave the Fermi level within 0.5 eV of the gap. At 300, 600 and 900 K it is still rising at one of those limits. At 300 K its coefficient is under 100 μV/K in size, so the carriers' own conduction of heat would leave a poor thermoelectric."]}, "run_times": {"this_property": ["r²SCAN single point, 2 runs (8 atoms): 10 s (75 k-points) and 18 s (200 k-points) on 4 vCPUs (AMD EPYC).", "r²SCAN single point with band energies, 2 runs (8 atoms, 147 k-points): 12 s (bands at 3 k-points) and 26 s (bands at 70 k-points) on 4 vCPUs (AMD EPYC).", "r²SCAN+SOC single point with band energies, 6 runs (8 atoms, 5×5×5 k-mesh): from 14 s (bands at 4 k-points) to 34 s (bands at 84 k-points) on 16 vCPUs (AMD EPYC), summing to 2.2 min.", "Gaussian-process model of a hybrid's correction to the bands, 3 runs: 1 s each on 4 vCPUs (AMD EPYC), summing to 3 s.", "HSE06+SOC single point with band energies, 2 runs (8 atoms, 16 k-points, light settings): 3.1 min (bands at 12 k-points) and 4.4 min (bands at 18 k-points) on 16 vCPUs (AMD EPYC).", "BoltzTraP2, band interpolation and Boltzmann transport (8 atoms, 8 bands, 119 irreducible k-points): 5 s on 4 vCPUs (AMD EPYC).", "BoltzTraP2, band interpolation and search for valleys (8 atoms, 8 bands, 119 irreducible k-points): 6 s on 4 vCPUs (AMD EPYC).", "Together these used 2.7 vCPU-hours."]}}